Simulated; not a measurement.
{"formula": "Zr2FePdSb2", "space_group": "I-42d", "property": "band gap", "method": {"name": "HSE06, without phonons or spin–orbit coupling, but for the values that name the coupling", "program": "dft", "known_error": "In our tests on eight compounds of Cr, Fe, Co or Ni without moments, HSE06's gap was always wider than the measured one, by 0.5 to 2.3 eV, about as much as it lay above plain r²SCAN's."}, "notes": ["HSE06's band edges were sought on its k-mesh, at points where the ground state's bands lie at or near their edges, and where its own levels pointed to a narrower gap. So a place that symmetry doesn't fix is usually taken from those bands, and is only rough.", "The change that spin–orbit coupling makes to the gap is from HSE06 made self-consistent with it.", "Coordinates of k are in the reciprocal axes of the conventional cell."], "structure": {"cell": {"a": 6.241, "c": 12.358}, "sites": [["Zr", "8d", 0.2376, 0.25, 0.125], ["Fe", "4a", 0, 0, 0], ["Pd", "4b", 0, 0, 0.5], ["Sb", "8d", 0.7644, 0.25, 0.125]], "relaxed_in": "r²SCAN", "starting_structure": "a calculated one from the Open Quantum Materials Database"}, "values": {"band_gap_eV": 1.14, "gap_type": "indirect", "valence_top_at": "zone-boundary point k = (0.5, 0.5, 0)", "conduction_bottom_at": "near k = (0, 0, 0.77)", "least_direct_gap_eV": 1.44, "least_direct_gap_at": "Γ", "band_gap_with_spin_orbit_eV": 1.11, "least_direct_gap_with_spin_orbit_eV": 1.44}, "ground_state": {"method": "r²SCAN", "program": "dft", "energy_above_hull_meV_per_atom": 0, "band_gap_eV": 0.86, "band_gap_with_spin_orbit_eV": 0.86, "magnetic_order": "none"}, "run_times": {"this_property": ["HSE06 single point with band energies, 2 runs (12 atoms): 19 s (16 k-points, bands at 1 k-point) and 76 s (75 k-points, bands at 6 k-points) on 16 vCPUs (AMD EPYC).", "HSE06+SOC single point with band energies (12 atoms, 16 k-points, bands at 1 k-point): 2.9 min on 16 vCPUs (AMD EPYC).", "Together these used 72 vCPU-minutes."]}}